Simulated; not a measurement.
{"step": "RhCp(CO)2* → RhCp(CO)* + CO*", "abbreviations": {"Cp": "cyclopentadienyl, C5H5"}, "face": "Rh(111)", "about": "Part of a network of reactions for the thermal atomic layer deposition of Rh on itself. The slab was cut from the crystal at rev-vdW-DF2's lattice (a = 3.811 Å), and is 6.6 Å thick, with its lowest 50% of atoms held. In rev-vdW-DF2's tests of this slab with Cl, CO and an adatom, a finer k-mesh than the energies' moved an energy of adsorption by up to 0.01 eV (0.6%), a wider cell (where the site was the same) by 0.04 eV (2.1%), and more held layers by 0.06 eV (3.0%), where the percentages are of those energies' mean size. The clean slab has no moment in rev-vdW-DF2, but r²SCAN+rVV10 has a magnetic state that is 3 meV an atom lower, which isn't used.", "method": "Plane-wave PAW DFT in our DFT code. rev-vdW-DF2 made the structures and vibrations, from starts that learned potentials proposed, and r²SCAN+rVV10, optB88-vdW and RPBE are single points on those structures. optB88-vdW is close kin to rev-vdW-DF2, so their agreement shows little, and RPBE has no dispersion, so it binds large fragments too weakly. A star marks what is adsorbed. Each fragment is alone in its cell on a clean face, where a film that grows is crowded and rough. Energies are electronic, with no zero-point energy unless they say so. The slab is Rh100, with its lowest 50 atoms held, in a cell of 1.57 nm² by 25 Å, with a dipole correction. Its k-mesh is 2×2 shifted for structures and 3×3 for energies, which are extrapolated from a Gaussian smearing of 0.2 eV. Each energy had a search for lower electronic states. rev-vdW-DF2's also tested for a magnet, and the other methods have spin only where it found one. Wavenumbers are with the slab held still, so by the reduced mass the stretch of a bond to one of its atoms is too low, by up to about half where that atom is much the lighter. Reactants and products are each at their lowest found, and apart, from runs that aren't among those timed here. For a metal complex that any cycle doses, a whole silane, H2, O2, O3 and N2O, that is only among the forms in which it lands from the gas. Free molecules and solids were relaxed in rev-vdW-DF2 too, in cells and meshes of their own, and each method has one cutoff for them and the slab. Atoms count as bonded within 1.22 times the sum of their covalent radii plus 0.1 Å, and hollows of different stacking aren't told apart.", "search": "The learned potential PET-MAD began 18 scans and 40 guesses with the bonds half made, and refined the lowest, which it also tried at 24 other places. Another learned potential climbed from 32 copies of the lowest tops. DFT tried 4 of the lowest paths, and a lower one may exist. Moves between sites and conformers are taken to be faster than the step. One calculator jumped between all these structures, which is the likely cause of any warning on its trajectory's energy.", "known_errors": ["Against 15 barriers of small molecules on Ru, Rh, Ir and NiAl, derived from measurements (three are those of functionals that match molecular beams, one of them RPBE), the mean absolute error was 0.41 eV (46% of the mean size) in rev-vdW-DF2, 0.50 (55%) in r²SCAN+rVV10, 0.35 (39%) in optB88-vdW and 0.16 (18%) in RPBE. On average rev-vdW-DF2 put the 7 from the gas 0.56 eV (77%) too low, the 5 splittings on the surface 0.29 eV (31%) too low and the 3 recombinations 0.28 eV (22%) too high. In rev-vdW-DF2, 29 differences between them of over 0.2 eV (0.87 on average) were 58% off, and 86% had the right sign. So rev-vdW-DF2 missed our pass mark (0.2 eV and 25%, with differences under 50% off and 85% right in sign). RPBE met it. Trends between faces are barely tested. No measured case had a halogen, a precursor or a large ligand, or was on Mo or a silicide.", "In all 26 whole reactions that were checked against tabulated enthalpies (of metal halides, carbonyls and RuO₄), all four methods put the way from the gaseous precursor to the film too far uphill, by a mean 1.6 to 1.9 eV a molecule (47% to 57% of the mean size). Their spread doesn't show this error, and how it's shared among the steps is unknown.", "A random 162 steps were searched again on PET-MAD alone, about three times as hard and from another seed. In rev-vdW-DF2 its top was over 0.1 eV lower (about 14% of a typical barrier) in 24, and that much higher in 11. Only 10 of the lower ones were converged saddles that lead to the products, and those were at most 0.5 eV lower.", "As a test of the program alone, VASP made r²SCAN+rVV10 single points on the same structures for 1099 steps of smaller fragments without spin. Its barriers differed from our DFT code's by a mean 0.004 eV (0.6% of their mean size), and by at most 0.03."], "outcome": "The top is a saddle that was converged on DFT's forces, with a negative curvature along its mode. DFT relaxations from its two sides gave the structures before and after it. Those could stop at 0.05 eV/Å, so either may be a shelf and no true minimum.", "top_above_the_reactants_eV": {"rev-vdW-DF2": 0.05, "r²SCAN+rVV10": 0.04, "optB88-vdW": 0.05, "RPBE": 0.03, "range": "0.02 eV, of values near zero (0.01 eV without RPBE)"}, "top_above_the_free_molecule_eV": {"rev-vdW-DF2": -3.12, "r²SCAN+rVV10": -3.6, "optB88-vdW": -3.13, "RPBE": -1.39, "range": "2.21 eV, 79% of their mean size (0.48 eV without RPBE)", "signs": "agree"}, "reaction_energy_eV": {"rev-vdW-DF2": -0.6, "r²SCAN+rVV10": -0.75, "optB88-vdW": -0.46, "RPBE": -0.03, "range": "0.72 eV, 157% of their mean size (0.29 eV without RPBE)", "signs": "too near zero to tell"}, "rates": {"about": "By transition-state theory, at kT/h over the highest in free energy of the top and the two sides, with no tunnelling, diffusion or count of equivalent paths. Where two fragments meet, a constant is per site, and is to be multiplied by both coverages. The adsorbate's atoms vibrate harmonically on a rigid slab, with imaginary modes and those under 50 cm⁻¹ raised to that, which understates the entropy of what is loosely bound.", "°C": [200, 300, 400], "forward": {"rev-vdW-DF2_zero_point_change_to_the_top_eV": -0.01, "rev-vdW-DF2_prefactor_over_the_top_at_300_°C_per_s": "4.8e+12", "log10_rate_constant_per_s": {"rev-vdW-DF2": [12.2, 12.3, 12.4], "r²SCAN+rVV10": [12.3, 12.4, 12.5], "optB88-vdW": [12.2, 12.3, 12.4], "RPBE": [12.4, 12.5, 12.5], "range": [0.2, 0.2, 0.1], "range_without_RPBE": [0.1, 0.1, 0.1]}}, "backward": {"rev-vdW-DF2_zero_point_change_to_the_top_eV": 0.09, "rev-vdW-DF2_prefactor_over_the_top_at_300_°C_per_s": "4.6e+13", "log10_rate_constant_per_s": {"rev-vdW-DF2": [5.7, 7.1, 8.1], "r²SCAN+rVV10": [4.3, 5.9, 7.1], "optB88-vdW": [7.2, 8.3, 9.1], "RPBE": [12.1, 12.4, 12.6], "range": [7.8, 6.5, 5.5], "range_without_RPBE": [2.9, 2.4, 2.0]}}, "from_the_gas": {"about": "Of an ideal gas that is trapped at every collision, and then either leaves or takes this step, on 15 sites a nm².", "collisions_per_site_and_s_at_10_Pa": [5400.0, 4900.0, 4500.0], "log10_chance_per_collision": {"rev-vdW-DF2": [0.0, 0.0, 0.0], "r²SCAN+rVV10": [0.0, 0.0, 0.0], "optB88-vdW": [0.0, 0.0, 0.0], "RPBE": [0.0, 0.0, 0.0], "range": [0.0, 0.0, 0.0], "range_without_RPBE": [0.0, 0.0, 0.0]}}}, "in_rev-vdW-DF2": {"apart": {"RhCp(CO)2*": "Rh to 3 Rh; C to 1 Rh (×2)", "RhCp(CO)*": "Rh to 3 Rh; C to 1 Rh (×6)", "CO*": "C to 3 Rh"}, "along_the_path": {"before": {"eV_against_the_top_on_the_structures_mesh": -0.06, "parting_Rh1–C12_Å": 2.1, "bonded": "Rh to 3 Rh; C to 1 Rh (×2)"}, "top": {"eV_against_the_top_on_the_structures_mesh": 0.0, "parting_Rh1–C12_Å": 2.53, "bonded": "Rh to 3 Rh; C to 1 Rh (×2)"}, "after": {"eV_against_the_top_on_the_structures_mesh": -0.52, "parting_Rh1–C12_Å": 3.57, "bonded": "Rh to 3 Rh; C to 3 Rh; C to 1 Rh"}}, "at_the_top": {"bonds_to_the_slab_Å": {"Rh1–Rh(s)": [2.57, 2.69, 2.78], "C12–Rh(s)": [1.85], "C14–Rh(s)": [1.94]}, "own_bonds_Å": {"Rh1–C2": 2.25, "Rh1–C4": 2.22, "C2–C4": 1.42, "Rh1–C6": 2.23, "C4–C6": 1.44, "Rh1–C8": 2.27, "C6–C8": 1.43, "Rh1–C10": 2.25, "C2–C10": 1.43, "C8–C10": 1.43, "Rh1–C12": 2.53, "C12–O13": 1.17, "Rh1–C14": 2.05, "C14–O15": 1.18}, "bader_charge_e": -0.03, "bader_charges_e": {"Rh1": 0.39, "C2": -0.07, "C4": -0.07, "C6": -0.08, "C8": -0.08, "C10": -0.07, "C12": 0.89, "O13": -1.12, "C14": 0.82, "O15": -1.11}, "work_function_eV": {"clean": 5.42, "with_it": 4.76}, "d_band_centre_of_the_bonded_atoms_when_clean_eV": -1.77, "largest_move_of_a_slab_atom_Å": 0.27, "wavenumbers_cm-1": "106i 37 44 53 60 71 106 126 147 222 262 294 310 320 373 386 419 453 489 542 547 790 798 800 805 843 898 905 986 995 1035 1040 1101 1244 1321 1330 1395 1410 1785 1894 3119 3130 3144 3149 3163", "structure_Å": "Rh1 0.00 0.00 2.25; C2 -0.25 0.05 4.49; H3 -0.44 0.97 5.03; C4 1.02 -0.50 4.16; H5 1.99 -0.06 4.40; C6 0.82 -1.71 3.42; H7 1.60 -2.36 3.03; C8 -0.59 -1.92 3.30; H9 -1.07 -2.76 2.80; C10 -1.25 -0.82 3.93; H11 -2.32 -0.67 3.98; C12 -1.94 1.60 2.02; O13 -2.38 2.02 3.02; C14 1.24 1.62 2.07; O15 1.72 2.36 2.87; Rh(s) -0.18 -1.20 -0.01; Rh(s) -1.56 1.17 0.26; Rh(s) 1.22 1.19 0.18"}}, "notes": ["Whatever has over nine atoms other than H is in a wider cell than the rest. Each energy is taken against its own cell's clean slab."], "doubts": ["Some of these results are doubtful; see the notes after them."], "notes_on_the_results": {"doubts": ["RhCp(CO)* has a ring that lies on the slab, and holds its Rh by only one carbon, so it's well on the way to splitting.", "On PET-MAD the molecule broke as it landed in 7 of 64 tries, so it probably also has a faster way to split than this one."]}, "run_times": ["a search for a fragment's poses with the learned potential PET-MAD (115 atoms): 945 s on 16 vCPUs (AMD EPYC).", "a search for a step's saddles with the learned potential PET-MAD (115 atoms): 1,396 s on 16 vCPUs (AMD EPYC).", "rev-vdW-DF2 search for a saddle and its ends in our DFT code, with the learned potential PET-MAD choosing the steps, 2 runs (115 atoms): 809 to 1,795 s each on 16 vCPUs (AMD EPYC).", "rev-vdW-DF2 relaxation of a slab in our DFT code (100 atoms): 59 s on 16 vCPUs (AMD EPYC).", "rev-vdW-DF2 single point on a slab in our DFT code, with a search for lower electronic states, 3 runs (100 to 115 atoms): 37 to 800 s each on 16 vCPUs (AMD EPYC).", "r²SCAN+rVV10 single point on a slab in our DFT code, with a search for lower electronic states, 2 runs (100 to 115 atoms): 352 to 365 s each on 16 vCPUs (AMD EPYC).", "optB88-vdW single point on a slab in our DFT code, with a search for lower electronic states, 2 runs (100 to 115 atoms): 75 to 89 s each on 16 vCPUs (AMD EPYC).", "RPBE single point on a slab in our DFT code, with a search for lower electronic states, 2 runs (100 to 115 atoms): 57 to 95 s each on 16 vCPUs (AMD EPYC).", "searches for saddles and their ends with a learned potential, and not DFT (115 atoms): 29 s on one shared H100.", "rev-vdW-DF2 force constants of an adsorbate by finite differences in our DFT code, 3 runs (115 atoms): 918 to 1,263 s each on 16 vCPUs (AMD EPYC)."]}